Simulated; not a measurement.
{"material": "amorphous Y₀.₉Si₀.₁O₁.₅₅ on monolayer MoS₂", "family": "amorphous insulators on monolayer channels", "design": {"channel": "MoS2", "host": "Y", "guest": "Si", "share": 0.1, "nitrogen": 0}, "what": "one cell of amorphous Y₀.₉Si₀.₁O₁.₅₅", "formula": "Y36O62Si4", "method": "Quenched from the melt with the learned potential PET-MAD, which also gave the vibrations, and relaxed with its cell in r²SCAN (our DFT code). The gap with vibrations is from one snapshot, so its difference from the gap at rest is noisy. A gap is at Γ. It passes over one filled level for every 20 anions, and up to as many empty ones that are spread over fewer than ten atoms. The optical permittivity is from r²SCAN in VASP.", "check_against_measurements": {"summary": "This method failed its check, against 20 barriers for holes by photoemission on MoS₂ and WS₂ of one or more layers. A change of insulator was 1.31 eV off (root mean square), where 0.5 was allowed and predicting no change gives 1.28. The values were 1.0 eV off, and the worst, one each of TiO₂ and ZnO, 2.5 eV. Three changes of channel on silica were 0.95 eV off, against 0.57. Six conduction edges by internal photoemission were from 0.4 eV too low to 1.4 eV too high. These figures are from before hydrogen was tethered to the anions in the melt. The channel's gap, which the barrier for electrons subtracts, is unchecked, as are the density, the permittivity and the bonds.", "properties": {}}, "caveats": ["By our own rule, a cell is partly crystallised if its cations' strongest Bragg peak is over half a perfect crystal's. Glassy ones have 0.15 to 0.4 of it, and some lie between.", "The hybrid's gaps of these glasses can miss those of real films by about 2 eV either way. Silica's is 9.9 eV against a measured 8.9 (Afanas'ev and Stesmans, 2000)."], "quench_ps": 13.8, "partly_crystallised": false, "density_g_cm3": 4.762, "optical_permittivity_zz": 3.613, "gap_ev": {"r2scan": 4.199, "hse06": 5.219, "dielectric_dependent_pbe0": 6.201, "dielectric_dependent_pbe0_with_vibrations": 6.065}, "cations": {"Si": {"anions_around": 4.0, "median_bond_angstrom": 1.634}, "Y": {"anions_around": 6.417, "median_bond_angstrom": 2.29}}, "largest_force_left_ev_angstrom": 0.043, "structure_from_learned_potential": {"lattice_angstrom": [[11.474, 0.0, 0.0], [0.0, 11.474, 0.0], [0.0, 0.0, 11.474]], "sites_fractional": [["O", 0.5537, 0.7914, 0.6057], ["O", 0.7589, 0.318, 0.5512], ["Y", 0.225, 0.1013, 0.4604], ["O", 0.1725, 0.8987, 0.1527], ["Y", 0.3964, 0.4158, 0.758], ["Y", 0.202, 0.8246, 0.9517], ["O", 0.5481, 0.3081, 0.3798], ["Y", 0.0907, 0.2298, 0.1972], ["O", 0.726, 0.8998, 0.0796], ["O", 0.749, 0.3971, 0.8183], ["Y", 0.6071, 0.5411, 0.1977], ["O", 0.9476, 0.1916, 0.0895], ["Y", 0.1115, 0.6336, 0.7299], ["O", 0.4956, 0.5692, 0.8218], ["O", 0.3381, 0.7134, 0.423], ["Y", 0.3698, 0.3282, 0.263], ["Y", 0.8458, 0.7968, 0.8739], ["Y", 0.8636, 0.48, 0.6932], ["O", 0.4712, 0.9733, 0.7806], ["Y", 0.8192, 0.06, 0.1028], ["O", 0.7858, 0.5719, 0.5424], ["Y", 0.6448, 0.0065, 0.8889], ["Y", 0.122, 0.3191, 0.7486], ["Si", 0.478, 0.2813, 0.5023], ["O", 0.3482, 0.4696, 0.3957], ["O", 0.5335, 0.5968, 0.3896], ["O", 0.3461, 0.2285, 0.0268], ["O", 0.2278, 0.4795, 0.6733], ["O", 0.4752, 0.4097, 0.1363], ["O", 0.131, 0.5604, 0.3752], ["Y", 0.6792, 0.5609, 0.9124], ["O", 0.0359, 0.7398, 0.881], ["O", 0.1185, 0.9763, 0.5657], ["Y", 0.5551, 0.8169, 0.0751], ["O", 0.099, 0.8415, 0.356], ["O", 0.9399, 0.2408, 0.7405], ["O", 0.7617, 0.4886, 0.3098], ["O", 0.9827, 0.3135, 0.3243], ["O", 0.187, 0.6524, 0.0575], ["O", 0.5152, 0.2747, 0.8411], ["Y", 0.5179, 0.823, 0.3656], ["Y", 0.8317, 0.3503, 0.2008], ["Y", 0.4654, 0.7605, 0.787], ["Si", 0.3937, 0.5975, 0.3639], ["O", 0.9821, 0.6578, 0.214], ["O", 0.9466, 0.4191, 0.0686], ["O", 0.6346, 0.8111, 0.8764], ["Y", 0.945, 0.2648, 0.5035], ["O", 0.5086, 0.0668, 0.0155], ["Y", 0.8233, 0.7706, 0.2028], ["Y", 0.3709, 0.5809, 0.0309], ["O", 0.7317, 0.1798, 0.9651], ["O", 0.1253, 0.2465, 0.5489], ["O", 0.3719, 0.6195, 0.2246], ["O", 0.2564, 0.0034, 0.9558], ["O", 0.8437, 0.7679, 0.414], ["O", 0.3842, 0.7677, 0.9662], ["O", 0.786, 0.6451, 0.7642], ["Y", 0.6588, 0.4626, 0.4659], ["Y", 0.9516, 0.6006, 0.42], ["O", 0.5134, 0.3838, 0.597], ["O", 0.9986, 0.4511, 0.5567], ["O", 0.4462, 0.9004, 0.2136], ["Si", 0.0753, 0.9362, 0.2498], ["O", 0.3435, 0.2617, 0.4724], ["O", 0.6361, 0.7385, 0.237], ["Y", 0.7397, 0.7458, 0.596], ["O", 0.8681, 0.0836, 0.5065], ["Y", 0.1876, 0.4269, 0.4949], ["Y", 0.1738, 0.6906, 0.2476], ["O", 0.5583, 0.6278, 0.0437], ["Y", 0.0018, 0.5884, 0.0241], ["O", 0.8645, 0.8708, 0.6633], ["O", 0.2938, 0.2469, 0.7462], ["O", 0.2808, 0.1596, 0.261], ["O", 0.2628, 0.7596, 0.7363], ["Y", 0.8802, 0.0544, 0.7162], ["O", 0.1284, 0.2769, 0.9438], ["O", 0.0113, 0.485, 0.8206], ["Y", 0.2294, 0.8224, 0.5518], ["O", 0.546, 0.1699, 0.5559], ["Y", 0.5683, 0.2693, 0.0236], ["O", 0.6974, 0.4172, 0.0669], ["O", 0.2166, 0.3726, 0.1404], ["O", 0.3591, 0.9622, 0.5006], ["O", 0.6272, 0.9622, 0.4341], ["O", 0.7418, 0.1757, 0.241], ["Y", 0.5217, 0.9836, 0.6001], ["Y", 0.6566, 0.2634, 0.7136], ["Y", 0.9599, 0.902, 0.491], ["Y", 0.3684, 0.117, 0.8584], ["O", 0.8531, 0.9875, 0.8897], ["Si", 0.2449, 0.3282, 0.0062], ["O", 0.0848, 0.0631, 0.3127], ["O", 0.0558, 0.7159, 0.5684], ["O", 0.2961, 0.4354, 0.9276], ["O", 0.9416, 0.9282, 0.2009], ["Y", 0.8968, 0.2983, 0.9326], ["Y", 0.3418, 0.0326, 0.1264], ["O", 0.8233, 0.6685, 0.0189], ["Y", 0.6985, 0.1317, 0.4182], ["O", 0.6928, 0.0776, 0.7143]]}, "structure_after_r2scan": {"lattice_angstrom": [[11.554, 0.145, -0.081], [0.145, 11.441, -0.101], [-0.081, -0.101, 11.36]], "sites_fractional": [["O", 0.5516, 0.789, 0.6098], ["O", 0.7596, 0.3073, 0.5464], ["Y", 0.2291, 0.0996, 0.4565], ["O", 0.1698, 0.9155, 0.1471], ["Y", 0.3946, 0.4159, 0.7568], ["Y", 0.201, 0.8276, 0.953], ["O", 0.5445, 0.3079, 0.3732], ["Y", 0.0889, 0.239, 0.1985], ["O", 0.7224, 0.9057, 0.0881], ["O", 0.7527, 0.3955, 0.8166], ["Y", 0.6026, 0.545, 0.2007], ["O", 0.9498, 0.1918, 0.089], ["Y", 0.1169, 0.6364, 0.7328], ["O", 0.4928, 0.5676, 0.8263], ["O", 0.3354, 0.7114, 0.4315], ["Y", 0.3686, 0.3291, 0.2574], ["Y", 0.8454, 0.7935, 0.8692], ["Y", 0.8638, 0.4805, 0.6925], ["O", 0.4728, 0.9733, 0.7828], ["Y", 0.8257, 0.0579, 0.1015], ["O", 0.7829, 0.5663, 0.5379], ["Y", 0.6442, 0.0076, 0.8931], ["Y", 0.1216, 0.3214, 0.7421], ["Si", 0.4793, 0.279, 0.4969], ["O", 0.3426, 0.4718, 0.3904], ["O", 0.5322, 0.5932, 0.3952], ["O", 0.3426, 0.2338, 0.0274], ["O", 0.2276, 0.4798, 0.6703], ["O", 0.4695, 0.4166, 0.1333], ["O", 0.1193, 0.557, 0.3754], ["Y", 0.6804, 0.5619, 0.915], ["O", 0.0347, 0.7404, 0.8824], ["O", 0.128, 0.9795, 0.5669], ["Y", 0.5548, 0.8216, 0.0807], ["O", 0.1065, 0.8481, 0.3516], ["O", 0.9445, 0.2346, 0.7354], ["O", 0.7613, 0.4854, 0.3091], ["O", 0.9774, 0.328, 0.3243], ["O", 0.1868, 0.6556, 0.0598], ["O", 0.515, 0.2748, 0.8382], ["Y", 0.5077, 0.8261, 0.3706], ["Y", 0.8246, 0.3439, 0.1931], ["Y", 0.4683, 0.7616, 0.7929], ["Si", 0.3935, 0.5979, 0.367], ["O", 0.9789, 0.6534, 0.2102], ["O", 0.9385, 0.4199, 0.0644], ["O", 0.6341, 0.8131, 0.8831], ["Y", 0.948, 0.2544, 0.5001], ["O", 0.5066, 0.0717, 0.0164], ["Y", 0.8217, 0.7728, 0.2051], ["Y", 0.3717, 0.5859, 0.0309], ["O", 0.7315, 0.1832, 0.9699], ["O", 0.1283, 0.2455, 0.5426], ["O", 0.3757, 0.628, 0.2276], ["O", 0.2562, 0.0059, 0.9483], ["O", 0.8543, 0.7552, 0.4123], ["O", 0.3848, 0.7744, 0.9735], ["O", 0.7796, 0.6451, 0.7598], ["Y", 0.6575, 0.4545, 0.4657], ["Y", 0.9331, 0.5691, 0.3963], ["O", 0.5151, 0.3808, 0.5956], ["O", 0.997, 0.4442, 0.5572], ["O", 0.4438, 0.9086, 0.2168], ["Si", 0.0752, 0.9443, 0.249], ["O", 0.345, 0.2618, 0.4694], ["O", 0.6352, 0.7409, 0.2438], ["Y", 0.7377, 0.7456, 0.5837], ["O", 0.874, 0.0729, 0.5105], ["Y", 0.1851, 0.4259, 0.491], ["Y", 0.1668, 0.6859, 0.2539], ["O", 0.5592, 0.6323, 0.0456], ["Y", 0.0031, 0.5866, 0.0211], ["O", 0.8636, 0.8631, 0.6646], ["O", 0.2937, 0.2488, 0.7443], ["O", 0.275, 0.1641, 0.2582], ["O", 0.2666, 0.7596, 0.7503], ["Y", 0.8789, 0.0484, 0.7157], ["O", 0.1258, 0.2818, 0.9406], ["O", 0.0125, 0.4871, 0.8188], ["Y", 0.2427, 0.8273, 0.5665], ["O", 0.5497, 0.1663, 0.5482], ["Y", 0.5651, 0.2725, 0.0224], ["O", 0.6898, 0.4199, 0.0681], ["O", 0.2104, 0.3806, 0.1399], ["O", 0.3697, 0.9612, 0.498], ["O", 0.6373, 0.9469, 0.443], ["O", 0.752, 0.1711, 0.2485], ["Y", 0.529, 0.9833, 0.6048], ["Y", 0.6567, 0.2639, 0.712], ["Y", 0.9741, 0.8831, 0.4986], ["Y", 0.3673, 0.1183, 0.8579], ["O", 0.8507, 0.9854, 0.8931], ["Si", 0.2404, 0.3347, 0.0048], ["O", 0.0799, 0.073, 0.3133], ["O", 0.0768, 0.7309, 0.5781], ["O", 0.2912, 0.4396, 0.9262], ["O", 0.9422, 0.927, 0.2022], ["Y", 0.9036, 0.2937, 0.9282], ["Y", 0.337, 0.0354, 0.1235], ["O", 0.8235, 0.6689, 0.0162], ["Y", 0.7066, 0.1187, 0.4224], ["O", 0.692, 0.076, 0.7149]]}, "run_times": ["r²SCAN and HSE06 on the channel in our DFT code, 2 runs (3 to 12 atoms): 8 to 30 s each on 16 vCPUs (AMD EPYC, Intel Xeon).", "melt, quench and vibrations of the glass with PET-MAD, 6 runs (102 atoms): 940 to 2,115 s each on 4 vCPUs (AMD EPYC, Intel Xeon).", "r²SCAN relaxation of the glass in our DFT code, 6 runs (102 atoms): 167 to 469 s each on 16 vCPUs (AMD EPYC, Intel Xeon).", "levels of the glass in our DFT code, once with HSE06 and twice with dielectric-dependent PBE0, 6 runs (102 atoms): 212 to 444 s each on 16 vCPUs (AMD EPYC, Intel Xeon).", "melt and quench of the film with PET-MAD, 16 runs (119 atoms): 603 to 2,166 s each on 4 vCPUs (AMD EPYC, Intel Xeon).", "relaxation of the sheet on the film with PET-MAD and D3, 16 runs (155 atoms): 311 to 675 s each on 4 vCPUs (AMD EPYC).", "r²SCAN+rVV10 relaxation of the stack in our DFT code, 16 runs (155 atoms): 56 to 250 s each on 16 vCPUs (AMD EPYC, Intel Xeon)."]}